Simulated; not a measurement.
{"material": "amorphous Al₉₃Ba₇ oxide", "family": "amorphous high-κ oxides", "design": {"base": "Al", "second": "Ba", "second_percent": 7, "third": null, "third_percent": 0, "fourth": null, "fourth_percent": 0, "nitrogen": 0}, "nominal_atomic_percent": {"Al": 37.73, "Ba": 2.84, "O": 59.43}, "method": "One cell of this glass, which learned potentials quenched from the melt and DFT then relaxed. One cell's values scatter about the glass's. Springs kept the hot anions from pairing. So fast a quench leaves more disorder than a real glass has, and the composition may really crystallise or unmix. VASP then calculated the cells in r²SCAN+rVV10 at one k-point, without spin. A cell counts as relaxed if no force is over 0.15 eV/Å. A learned potential proposes how the ions follow a strain or a field, and directions in which it slides are pinned. That can leave one cell's modulus a fifth too high. The moduli are Voigt's averages, an upper bound. Neighbours are counted within 1.32 times the cation's usual distance to its three nearest anions, and their means are over the cations. The mean bond length averages each kind of bond's median. The formation energy is from the elements' crystals and molecules, whose runs had their own cutoff and k-meshes, with no correction. The electrons' responses are plain r²SCAN's. The spectrum is of independent electrons on a finer mesh, with the empty bands raised by HSE06's shift. Tauc's line is fitted where α is 30,000 to 200,000 per cm, and no gap is given where it ends well below the cells' lowest transitions. The index is at 633 nm, from ε∞ in a finite field, with that spectrum's dispersion.", "check_against_measurements": {"summary": "Against measurements on dense films and bulk glasses of oxides and oxynitrides, this method's mean error, and its root-mean-square error in a change, were: density 1% low and 5% (45 cases); Young's modulus 18% low and 21% (29 cases); index 1% high and 3% (34 cases); dielectric constant κ 3% low and 37% (76 cases); Tauc gap 13% low and 23% (31 cases, and 1 with no value). Over amorphous materials of all sorts, they were 1% high and 2% for 50 bond lengths, and 1% high and 13% for 53 coordination numbers. No formation energy or thermal conductivity was compared.", "properties": {"density": {"bar": "met", "least_change_taken_as_resolved": "12%"}, "Young's modulus": {"bar": "missed, with an error in a change of 21% (23% among films), against a bar of 11% and 64% for predicting no change", "least_change_taken_as_resolved": "26%"}, "refractive index": {"bar": "missed, with an error in a change of 4.1% among films, against a bar of 3.5% and 19% for predicting no change", "least_change_taken_as_resolved": "7%"}, "dielectric constant κ": {"bar": "missed, with an error in a change of 37% (45% among films), against a bar of 15% and 90% for predicting no change", "least_change_taken_as_resolved": "57%"}, "Tauc gap": {"bar": "missed, with an error in a change of 23%, against a bar of 9% and 39% for predicting no change", "least_change_taken_as_resolved": "26%"}, "mean bond length": {"bar": "missed, with an error in a change of 2.7% among films, against a bar of 2% and 22% for predicting no change", "least_change_taken_as_resolved": "4%"}, "mean coordination number": {"bar": "missed, with an error in a change of 13% (15% among films), against a bar of 10% and 69% for predicting no change", "least_change_taken_as_resolved": "17%"}}}, "atoms_in_the_cell": {"Al": 38, "Ba": 3, "O": 60}, "density_g_per_cm3": 3.234, "youngs_modulus_gpa": 135.894, "mean_coordination": 4.732, "mean_bond_length_angstrom": 1.945, "formation_energy_ev_per_atom": -3.223, "bulk_modulus_gpa": 98.477, "shear_modulus_gpa": 53.501, "failures": [], "structure_from_the_learned_potential": {"cubic_cell_side_angstrom": 10.72, "positions_angstrom": {"Al": [[9.65, 8.035, 1.245], [6.421, 0.499, 7.994], [3.601, 8.577, 4.256], [3.964, 0.69, 5.804], [2.183, 3.757, 3.138], [8.387, 9.269, 9.007], [0.216, 5.018, 1.026], [1.764, 6.245, 5.022], [5.179, 3.365, 4.725], [2.693, 6.676, 2.067], [2.418, 1.971, 8.324], [2.416, 3.19, 5.942], [4.835, 2.233, 10.47], [1.154, 7.901, 10.374], [9.461, 2.037, 7.097], [10.083, 10.496, 0.543], [7.713, 2.48, 9.176], [1.994, 8.209, 7.823], [10.124, 4.317, 4.592], [6.526, 0.806, 4.938], [4.192, 7.076, 6.881], [9.431, 10.342, 3.62], [6.55, 5.356, 8.035], [0.085, 2.453, 9.922], [1.278, 0.025, 5.775], [3.969, 1.523, 2.667], [6.998, 4.131, 0.336], [9.143, 2.482, 1.65], [6.276, 6.664, 4.718], [5.139, 4.478, 2.07], [9.283, 6.995, 4.338], [0.618, 1.661, 3.665], [8.475, 8.97, 5.809], [7.157, 7.189, 10.379], [7.653, 4.053, 5.388], [5.406, 7.503, 2.046], [0.437, 10.423, 8.355], [8.073, 5.513, 2.352]], "Ba": [[4.146, 9.586, 10.253], [3.052, 5.147, 9.434], [9.731, 5.731, 8.427]], "O": [[4.572, 1.18, 1.11], [0.647, 4.025, 10.385], [7.763, 7.362, 5.368], [2.349, 7.31, 3.721], [9.241, 6.916, 2.573], [4.405, 8.724, 2.73], [2.618, 7.43, 0.53], [1.189, 6.939, 8.819], [4.227, 3.39, 3.131], [6.777, 2.557, 4.916], [9.488, 4.256, 1.752], [1.595, 1.827, 5.208], [8.559, 5.054, 4.14], [7.713, 4.855, 6.881], [4.343, 6.016, 2.134], [6.032, 1.619, 9.322], [10.661, 6.65, 0.448], [2.417, 4.574, 4.779], [6.742, 9.8, 8.889], [9.095, 9.813, 1.929], [7.652, 5.768, 0.566], [5.627, 0.32, 6.421], [0.355, 9.06, 0.796], [9.507, 2.823, 8.75], [4.083, 2.616, 5.83], [2.871, 0.728, 7.197], [2.229, 1.969, 2.691], [4.927, 0.906, 4.043], [1.88, 3.483, 7.536], [6.681, 6.786, 3.004], [9.674, 10.422, 9.511], [7.916, 10.452, 4.832], [9.464, 1.525, 3.117], [3.778, 8.252, 8.071], [8.95, 8.86, 7.434], [10.719, 5.974, 5.015], [7.913, 2.573, 0.316], [7.192, 6.802, 8.721], [10.576, 0.74, 6.905], [3.009, 10.041, 5.048], [10.327, 1.547, 0.672], [1.082, 1.248, 9.172], [9.395, 3.238, 5.773], [1.791, 5.099, 2.006], [0.399, 10.698, 4.144], [5.165, 3.883, 0.406], [5.956, 4.922, 4.885], [4.835, 7.588, 5.269], [7.813, 1.522, 7.573], [5.757, 7.819, 0.411], [8.57, 8.236, 10.49], [9.681, 8.698, 4.54], [4.907, 5.634, 7.532], [1.581, 9.325, 9.294], [6.842, 4.161, 2.235], [1.046, 9.369, 6.892], [2.451, 6.901, 6.445], [3.461, 2.543, 9.536], [6.982, 4.11, 9.251], [0.457, 3.462, 3.552]]}}, "structure_relaxed_by_dft": {"cubic_cell_side_angstrom": 10.717, "positions_angstrom": {"Al": [[9.653, 8.041, 1.252], [6.417, 0.501, 7.989], [3.603, 8.58, 4.251], [3.957, 0.695, 5.801], [2.178, 3.748, 3.13], [8.386, 9.266, 9.008], [0.215, 5.024, 1.021], [1.767, 6.242, 5.022], [5.171, 3.359, 4.724], [2.693, 6.667, 2.066], [2.411, 1.965, 8.328], [2.408, 3.192, 5.94], [4.833, 2.235, 10.47], [1.16, 7.905, 10.378], [9.454, 2.039, 7.094], [10.083, 10.501, 0.552], [7.707, 2.479, 9.174], [1.994, 8.213, 7.824], [10.121, 4.314, 4.592], [6.518, 0.8, 4.933], [4.194, 7.082, 6.878], [9.429, 10.331, 3.62], [6.544, 5.35, 8.027], [0.081, 2.459, 9.92], [1.278, 0.028, 5.773], [3.957, 1.512, 2.664], [6.999, 4.13, 0.337], [9.137, 2.489, 1.655], [6.274, 6.658, 4.717], [5.14, 4.47, 2.077], [9.283, 6.988, 4.337], [0.616, 1.655, 3.657], [8.472, 8.962, 5.809], [7.161, 7.181, 10.373], [7.646, 4.046, 5.377], [5.405, 7.499, 2.045], [0.431, 10.421, 8.35], [8.072, 5.512, 2.351]], "Ba": [[4.159, 9.585, 10.251], [3.048, 5.143, 9.429], [9.728, 5.729, 8.43]], "O": [[4.576, 1.18, 1.11], [0.642, 4.036, 10.371], [7.762, 7.354, 5.366], [2.358, 7.301, 3.72], [9.244, 6.915, 2.571], [4.412, 8.725, 2.73], [2.628, 7.427, 0.53], [1.195, 6.941, 8.823], [4.219, 3.383, 3.131], [6.77, 2.551, 4.913], [9.486, 4.262, 1.744], [1.604, 1.824, 5.195], [8.556, 5.053, 4.137], [7.704, 4.843, 6.874], [4.344, 6.01, 2.135], [6.03, 1.621, 9.319], [10.664, 6.658, 0.448], [2.411, 4.572, 4.771], [6.742, 9.796, 8.885], [9.096, 9.805, 1.929], [7.656, 5.764, 0.566], [5.621, 0.324, 6.421], [0.365, 9.067, 0.8], [9.5, 2.819, 8.747], [4.077, 2.622, 5.838], [2.859, 0.731, 7.192], [2.22, 1.962, 2.675], [4.919, 0.919, 4.048], [1.869, 3.477, 7.538], [6.68, 6.778, 3.001], [9.669, 10.418, 9.516], [7.91, 10.441, 4.828], [9.458, 1.52, 3.117], [3.777, 8.254, 8.07], [8.957, 8.86, 7.435], [0.002, 5.973, 5.007], [7.911, 2.571, 0.317], [7.191, 6.794, 8.717], [10.575, 0.747, 6.904], [3.011, 10.037, 5.049], [10.322, 1.556, 0.674], [1.072, 1.249, 9.174], [9.393, 3.236, 5.771], [1.788, 5.094, 1.998], [0.396, 10.692, 4.146], [5.166, 3.882, 0.409], [5.948, 4.916, 4.871], [4.835, 7.589, 5.265], [7.808, 1.524, 7.569], [5.76, 7.805, 0.407], [8.57, 8.231, 10.488], [9.677, 8.694, 4.54], [4.901, 5.635, 7.531], [1.581, 9.328, 9.292], [6.846, 4.153, 2.233], [1.045, 9.366, 6.89], [2.452, 6.898, 6.449], [3.456, 2.537, 9.537], [6.979, 4.11, 9.248], [0.454, 3.457, 3.55]]}}, "run_times": ["melt and quench on the learned potential PET-MAD-S 1.6 (with VASP's single points, to correct its pressure), 6 runs (99 to 101 atoms): 2,718 to 7,644 s each on 4 vCPUs (AMD EPYC, Intel Xeon).", "r²SCAN+rVV10 relaxation in VASP, 6 runs (99 to 101 atoms): 227 to 1,222 s each on 16 vCPUs (AMD EPYC).", "r²SCAN response to a field in VASP, 4 runs (101 atoms): 559 to 1,292 s each on 16 vCPUs (AMD EPYC, Intel Xeon).", "r²SCAN+rVV10 force constants in VASP, 4 runs (101 atoms): 416 to 613 s each on 16 vCPUs (AMD EPYC, Intel Xeon).", "r²SCAN+rVV10 elastic constants in VASP, 6 runs (99 to 101 atoms): 611 to 1,339 s each on 16 vCPUs (AMD EPYC).", "HSE06 levels in VASP, 4 runs (101 atoms): 153 to 743 s each on 16 vCPUs (AMD EPYC).", "r²SCAN optical spectrum in VASP, 4 runs (101 atoms): 350 to 840 s each on 16 vCPUs (AMD EPYC, Intel Xeon)."]}